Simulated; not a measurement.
{"formula": "Fe4Rh", "space_group": "C2/m", "property": "Bader charges", "method": {"name": "r²SCAN, with Bader's analysis of the density", "program": "our DFT code", "known_error": "In our tests on over 100 crystals, our DFT code's and VASP's mean charges of an element differed by 0.01 e in the median, and by about 0.3 e at most, in perchlorates, where our DFT code's match a calculation with all the electrons."}, "notes": ["Sites are numbered by element in the order of the structure's list, and are given only where an element's atoms differ by 0.05 e or more.", "A Bader charge is not an oxidation state: in a salt it's usually smaller, and in an alloy it also counts how the atoms share the space.", "Our own script averages the atoms' charges, and gives any maximum of the density on a bond between two like atoms of a non-metal or metalloid to those atoms.", "Electrons between the atoms, as in an electride, count as an atom's unless the density has a maximum there.", "The remaining notes are on the crystal's structure and ground state.", "Another structure of this formula, one from Alexandria in space group I4/m, lies 47 meV per atom below the crystal.", "r²SCAN puts the magnetic metals Cr, Fe and Co too low in energy beside many of their compounds, so one that has been made can seem unstable, most of all where that element is among its competing phases.", "r²SCAN can give a metal moments that are too large, or that the real one lacks, and can choose the wrong order."], "caution": "The crystal's structure or ground state is in some doubt; see the notes after the results.", "values": {"mean_charges_e": {"Fe": 0.17, "Rh": -0.7}, "charges_of_unlike_sites_e": {"Fe1": 0.11, "Fe2": 0.24}, "mean_basin_volumes_Å3": {"Fe": 11.6, "Rh": 16.0}}, "structure": {"cell": {"a": 11.891, "b": 4.08, "c": 2.594, "beta": 97.97}, "sites": [["Fe", "4i", 0.2031, 0, 0.8032], ["Fe", "4i", 0.3978, 0, 0.5905], ["Rh", "2a", 0, 0, 0]], "relaxed_in": "r²SCAN", "starting_structure": "a calculated one from the Alexandria database"}, "ground_state": {"method": "r²SCAN", "program": "our DFT code", "energy_above_hull_meV_per_atom": 54, "magnetic_order": "ferromagnetic"}, "notes_on_the_results": {"notes": ["The remaining notes are on the crystal's structure and ground state.", "The ground state leaves out spin–orbit coupling, which is strong on Rh, and can change or remove the moments, and with them the order and any gap."]}, "run_times": {"this_property": ["Our DFT code, r²SCAN single point with Bader charges (5 atoms, 1,536 k-points, spin-polarised): 49 s on 16 vCPUs (Intel Xeon)."]}}